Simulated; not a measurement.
{"formula": "CsSrPdF6", "space_group": "Imma", "property": "effective masses", "method": {"name": "r²SCAN without spin–orbit coupling or phonons, as the bare bands' conductivity masses, averaged over each edge's carriers at 300 K", "program": "The DFT code and BoltzTraP2 26.3.1"}, "notes": ["A carrier's mass is the harmonic mean over directions.", "The distance to the next band is the least at one k-point, among the states within 0.1 eV of the edge.", "The moments are held in their order, which a real crystal may have lost at 300 K. Another order, even of nearly the same energy, can halve or double a heavy mass.", "Values are capped at 50 mₑ. A heavier mass is only rough, and the interpolation's noise can make it far too light.", "Coordinates of k are in the reciprocal axes of the conventional cell.", "The remaining notes are on the crystal's structure and ground state.", "r²SCAN can choose the wrong magnetic order, or give one to a crystal that really has none."], "caution": "Some of these results are doubtful; see the notes after them.", "structure": {"cell": {"a": 7.958, "b": 8.052, "c": 10.298}, "sites": [["Cs", "4e", 0, 0.25, 0.6545], ["Sr", "4c", 0.25, 0.25, 0.25], ["Pd", "4a", 0, 0, 0], ["F", "4e", 0, 0.25, 0.0754], ["F", "4e", 0, 0.25, 0.3717], ["F", "16j", 0.1745, 0.0249, 0.8672]], "relaxed_in": "r²SCAN", "starting_structure": "a calculated one from the Alexandria database"}, "values": {"electron_mass_mₑ": 4.0, "electron_masses_by_direction_mₑ": {"along b": 2.7, "along c": 4.1, "along a": 6.8}, "electron_density_of_states_mass_mₑ": 5.5, "effective_density_of_conduction_states_at_300_K_per_cm3": 3.2e+20, "conduction_bottom_at": "near k = (0.42, 0.5, 0.5)", "distance_to_the_next_conduction_band_of_its_spin_eV": 0.0, "hole_mass_mₑ": 3.0, "hole_masses_by_direction_mₑ": {"along b": 1.0, "along c": "over 50", "along a": "over 50"}, "hole_density_of_states_mass_mₑ": 11, "effective_density_of_valence_states_at_300_K_per_cm3": 8.7e+20, "valence_top_at": "zone-boundary point k = (0.5, 0.5, 0)", "distance_to_the_next_valence_band_of_its_spin_eV": 0.71}, "ground_state": {"method": "r²SCAN", "program": "dft", "energy_above_hull_meV_per_atom": 41, "magnetic_order": "antiferromagnetic"}, "notes_on_the_results": {"notes": ["Holes, whose edge lies at the zone-boundary point k = (0.5, 0.5, 0): 1.02 mₑ along b, 78 along c and 130 along a, with a harmonic mean of 2.99. Their density-of-states mass, with all bands and valleys, is 10.6 mₑ. At the edge's own wavevector, the next band of its spin lies 0.84 eV lower. Among the states within 0.1 eV of the edge, that vertical distance falls to about 0.71 eV.", "The gap of these bands, 1.49 eV, is well under HSE06's, 3.25, so their edges may be other states than the real ones, or have other shapes.", "The remaining notes are on the crystal's structure and ground state.", "Without a U, the gap in r²SCAN of a compound with moments on an open d shell can be several times too narrow."], "on_the_method": {"known_error": "We have no test on magnets or on bands as narrow as its electrons', whose masses depend strongly on the functional, and whose real carriers often hop as small polarons."}}, "run_times": {"this_property": ["r²SCAN single point with band energies, 6 runs (18 atoms, 5×5×5 k-mesh, spin-polarised): from 19 s (bands at 1 k-point) to 83 s (bands at 320 k-points) on 16 vCPUs (Intel Xeon), summing to 5.4 min.", "BoltzTraP2, band interpolation and Boltzmann transport (18 atoms, 6 bands, 583 irreducible k-points): 6 s on 4 vCPUs (AMD EPYC).", "Together these used 87 vCPU-minutes."]}}